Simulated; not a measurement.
{"formula": "Y2Ni2B2CN", "space_group": "P4mm", "property": "plasma frequency and Fermi velocity", "method": {"name": "r²SCAN", "program": "The DFT code and BoltzTraP2 26.3.1", "known_error": "In our tests on 28 metals, its plasma frequencies missed the measured ones by 13% in the median and were mostly too high, most of all in the magnets Fe and FeSn, at 1.7 and 2.6 times the measured."}, "notes": ["BoltzTraP2 interpolated the bands from 495 irreducible k-points. The sums over the Fermi surface are at 300 K, without spin–orbit coupling. The plasma frequency is Drude's, unscreened. All electrons are taken to have one mean free path λ, which isn't calculated. Correlations that make electrons heavier are left out."], "structure": {"cell": {"a": 3.52, "c": 7.551}, "sites": [["Y", "1a", 0, 0, 0], ["Y", "1b", 0.5, 0.5, 0.3304], ["Ni", "2c", 0.5, 0, 0.6712], ["B", "1a", 0, 0, 0.5159], ["B", "1b", 0.5, 0.5, 0.823], ["C", "1a", 0, 0, 0.3177], ["N", "1b", 0.5, 0.5, 0.015]], "relaxed_in": "r²SCAN", "starting_structure": "a calculated one from the Open Quantum Materials Database"}, "values": {"plasma_frequency_eV": 4.01, "rms_fermi_velocity_1e5_m_per_s": 4.26, "resistivity_times_mean_free_path_1e-16_ohm_m2": 14.2, "lowest_plasma_frequency_eV": 3.85, "highest_plasma_frequency_eV": 4.3, "resistivity_times_mean_free_path_along_best_axis_1e-16_ohm_m2": 12.0, "resistivity_times_mean_free_path_along_worst_axis_1e-16_ohm_m2": 15.6}, "ground_state": {"method": "r²SCAN", "program": "dft", "energy_above_hull_meV_per_atom": 3, "magnetic_order": "none"}, "notes_on_the_results": {"notes": ["The plasma frequency is 3.85 eV in the ab plane and 4.30 along c, with a root mean square of 4.01. On their own k-mesh, these sums have 0.40 states per eV and atom at the Fermi level.", "The resistivity times λ is 15.6 × 10⁻¹⁶ Ω m² in the ab plane and 12.0 along c, with a harmonic mean of 14.2."]}, "run_times": {"this_property": ["r²SCAN single point with band energies, 2 runs (8 atoms, 486 k-points): 17 s (bands at 90 k-points) and 22 s (bands at 196 k-points) on 4 vCPUs (AMD EPYC).", "r²SCAN single point with band energies, 3 runs (8 atoms, 486 k-points): from 11 s to 11 s (both of those: bands at 320 k-points) on 16 vCPUs (AMD EPYC), summing to 33 s.", "BoltzTraP2, band interpolation and Boltzmann transport, 3 runs (8 atoms, 5 bands): from 4 s (90 irreducible k-points) to 5 s (495 irreducible k-points) on 4 vCPUs (AMD EPYC), summing to 13 s.", "Together these used 12 vCPU-minutes."]}}